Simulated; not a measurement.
{"formula": "Ca3Au8Ge3", "space_group": "C2/m", "property": "plasma frequency and Fermi velocity", "method": {"name": "r²SCAN", "program": "The DFT code and BoltzTraP2 26.3.1", "known_error": "In our tests on 28 metals, its plasma frequencies missed the measured ones by 13% in the median and were mostly too high, most of all in the magnets Fe and FeSn, at 1.7 and 2.6 times the measured."}, "notes": ["BoltzTraP2 interpolated the bands from 1566 irreducible k-points. The sums over the Fermi surface are at 300 K, without spin–orbit coupling. The plasma frequency is Drude's, unscreened. All electrons are taken to have one mean free path λ, which isn't calculated. Correlations that make electrons heavier are left out."], "caution": "The crystal's structure or ground state is in some doubt; see the notes after the results.", "values": {"plasma_frequency_eV": 3.91, "rms_fermi_velocity_1e5_m_per_s": 5.66, "resistivity_times_mean_free_path_1e-16_ohm_m2": 19.2, "lowest_plasma_frequency_eV": 3.22, "highest_plasma_frequency_eV": 4.54, "resistivity_times_mean_free_path_along_best_axis_1e-16_ohm_m2": 14.4, "resistivity_times_mean_free_path_along_worst_axis_1e-16_ohm_m2": 27.0}, "structure": {"cell": {"a": 16.099, "b": 4.58, "c": 9.105, "beta": 122.29}, "sites": [["Ca", "2a", 0, 0, 0], ["Ca", "4i", 0.2942, 0, 0.28], ["Au", "4i", 0.1285, 0, 0.8402], ["Au", "4i", 0.1412, 0, 0.4208], ["Au", "4i", 0.3451, 0, 0.9683], ["Au", "4i", 0.494, 0, 0.6732], ["Ge", "2c", 0, 0, 0.5], ["Ge", "4i", 0.3321, 0, 0.6834]], "relaxed_in": "r²SCAN", "starting_structure": "a calculated one from the Alexandria database"}, "ground_state": {"method": "r²SCAN", "program": "dft", "energy_above_hull_meV_per_atom": 36, "magnetic_order": "none"}, "notes_on_the_results": {"notes": ["The plasma frequency is 4.54 eV along b, 3.85 at 4° from c and 3.22 at 4° from the normal to the bc plane, with a root mean square of 3.91. On their own k-mesh, these sums have 0.37 states per eV and atom at the Fermi level.", "The resistivity times λ is 14.4 × 10⁻¹⁶ Ω m² along b, 20.2 at 8° from c and 27.0 at 8° from the normal to the bc plane, with a harmonic mean of 19.2.", "The remaining notes are on the crystal's structure and ground state.", "Another structure of this formula, one from the Materials Project in space group P2/m, lies 27 meV per atom below the crystal."]}, "run_times": {"this_property": ["r²SCAN single point with band energies, 8 runs (14 atoms, 189 k-points): from 13 s (bands at 85 k-points) to 91 s (bands at 320 k-points) on 16 vCPUs, summing to 8.3 min.", "BoltzTraP2, band interpolation and Boltzmann transport, 4 runs (14 atoms): from 4 s (7 bands, 214 irreducible k-points) to 14 s (7 bands, 1,566 irreducible k-points) on 4 vCPUs (AMD EPYC), summing to 30 s.", "Together these used 2.2 vCPU-hours."]}}